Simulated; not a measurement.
{"material": "Lu₃Si₅ on 3C-SiC(001)", "family": "contacts to silicon carbide", "design": {"semiconductor": "3C-SiC", "face": "(001)", "contact": "Lu3Si5"}, "name": "Lu₃Si₅ on 3C-SiC(001)", "semiconductor": "3C-SiC", "semiconductor_face": "(001)", "contact": "Lu3Si5", "contact_structure": "AlB₂ type with ordered vacancies", "contact_space_group": "P-62m", "spin": "none, so any magnetic order is left out", "terminating_element": null, "segregated_element": null, "method": "Periodic cells of alternating semiconductor and contact, each with two interfaces and its own orientation of the contact, which takes the strain. The learned potential PET-MAD chose each cell's endings and arrangement. Our DFT code then relaxed all but the semiconductor's middle in r²SCAN (PAW, 480 eV). A barrier joins r²SCAN's Fermi level to the bulk's HSE06 band edges through the electrostatic potential in that middle, with spin–orbit coupling in the valence edge. It and the interface energy are means of the cell's two interfaces. The interface energy is against the bulk semiconductor and the strained contact, whose strain energy is the learned potential's, at the chemical potentials given, which are in the middle of any range that is left free, and against the pure element for any added atoms. That with no reservoir has each cell at the potentials that favour it least, of those that the two crystals allow. A relaxation has settled once its forces are under 0.12 eV/Å and the next step promises under 0.03 eV, or once they are under 0.35 eV/Å and two steps have gained under 0.03 eV.", "check_against_measurements": {"summary": "This method failed its comparison with measurements on such contacts. Against 8 published barriers of cleanly laid or reacted contacts on bare 6H-SiC, it was 0.39 eV off (root mean square), and 0.18 eV too high on average. Seven more, on oxygen-covered 3C-SiC, were 0.71 eV too low. Over all 15, the difference between two contacts was 0.51 eV off, which is worse than the 0.41 eV of predicting none, and had the right sign in only 12 of 23 pairs that differ by 0.2 eV or more. Most compounds, and interface energies, are unchecked. The calculated gaps are 0.11 to 0.14 eV under the measured ones in Hara's thesis (Kyoto University). So these values are this method's, and aren't known to be a real contact's.", "properties": {}}, "known_limit": "Where our DFT code holds a lanthanide's 4f shell in the core, it uses pslibrary's PAW files with an added f projector. That projector was set by agreement with VASP, so a repeat in VASP isn't wholly independent.", "notes": ["with one cell, the barrier is that of the arrangement found, and another search could give a different one", "the 4f electrons of Lu are held in the core, as for a trivalent atom", "every interface is clean and at 0 K; the search lets the outer 3 to 4 Å of each crystal mix, which for a reactive metal can take up most or all of the contact, as that may be only 11 Å thick", "the search is short and can miss the lowest arrangement, and the barriers have no image lowering or band bending", "the k-mesh is shifted to leave out the zone's centre, so states at a band's very edge aren't sampled; a negative barrier means that the Fermi level lies in the band, and its size is rough", "VASP supplied the band edges' small steps from the k-mesh to the true extrema, and the spin–orbit shift"], "caution": "Some of these results are doubtful; see the notes after them.", "electron_barrier_eV": 0.19, "hole_barrier_eV": 2.03, "hse06_band_gap_eV": 2.22, "interface_energy_J_per_m2": 2.22, "interface_energy_with_no_reservoir_J_per_m2": 2.5, "values_are": "means over the cells", "cells_without_a_result": 0, "barrier_standard_error_eV": 0.27, "barrier_standard_error_is": "from the 0.27 eV by which such a contact's cells usually scatter", "chemical_potentials_against_the_elements_eV": {"Si": -0.36, "C": -0.36, "Lu": -1.15}, "cells": [{"contact_face": "(10-10)", "contact_strains_percent": [1.1, -4.5], "area_angstrom2": 75.8, "formula": "C80Lu25Si129", "electron_barrier_eV": 0.19, "hole_barrier_eV": 2.03, "interface_energy_J_per_m2": 2.22, "rough_electron_barriers_at_the_semiconductors_upper_and_lower_faces_from_the_field_in_its_middle_eV": [-0.06, 0.44], "k_mesh": [4, 2, 1], "largest_force_eV_per_angstrom": 0.064, "relaxation_settled": true, "thickest_mixed_layer_angstrom": 0.0, "contact_atoms": 67, "contact_atoms_over_3.6_angstrom_from_the_semiconductors": 48, "structure_from_the_learned_potential": {"lattice_angstrom": [[6.157, 0.0, 0.0], [0.0, 12.314, 0.0], [0.075, -3.61, 39.613]], "species": ["Si", "Si", "Si", "Si", "Si", "Si", "Lu", "Lu", "Lu", "Lu", "Lu", "Lu", "Si", "Si", "Si", "Si", "Si", "Si", "Lu", "Si", "Si", "Si", "Si", "Si", "Si", "Si", "C", "C", "C", "C", "C", "C", "C", "C", "Si", "Si", "Si", "Si", "Si", "Si", "Si", "Si", "C", "C", "C", "C", "C", "C", "C", "C", "Si", "Si", "Si", "Si", "Si", "Si", "Si", "Si", "C", "C", "C", "C", "C", "C", "C", "C", "Si", "Si", "Si", "Si", "Si", "Si", "Si", "Si", "C", "C", "C", "C", "C", "C", "C", "C", "Si", "Si", "Si", "Si", "Si", "Si", "Si", "Si", "C", "C", "C", "C", "C", "C", "C", "C", "Si", "Si", "Si", "Si", "Si", "Si", "Si", "Si", "C", "C", "C", "C", "C", "C", "C", "C", "Si", "Si", "Si", "Si", "Si", "Si", "Si", "Si", "C", "C", "C", "C", "C", "C", "C", "C", "Si", "Si", "Si", "Si", "Si", "Si", "Si", "Si", "C", "C", "C", "C", "C", "C", "C", "C", "Si", "Si", "Si", "Si", "Si", "Si", "Si", "Si", "C", "C", "C", "C", "C", "C", "C", "C", "Si", "Si", "Si", "Si", "Si", "Si", "Si", "Si", "C", "C", "C", "C", "C", "C", "C", "C", "Si", "Si", "Si", "Si", "Si", "Si", "Si", "Si", "Si", "Si", "Si", "Si", "Si", "Si", "Lu", "Lu", "Lu", "Lu", "Lu", "Lu", "Si", "Si", "Si", "Si", "Si", "Si", "Lu", "Lu", "Lu", "Si", "Si", "Si", "Si", "Si", "Si", "Si", "Si", "Si", "Lu", "Lu", "Lu", "Lu", "Lu", "Lu", "Si", "Si", "Si", "Si", "Si", "Si", "Lu", "Lu", "Lu", "Si", "Si", "Si"], "cartesian_positions_angstrom": [[4.074, 7.698, -15.047], [4.044, 11.783, -15.006], [4.045, 3.609, -14.99], [1.782, 7.699, -14.632], [1.726, 11.776, -14.585], [1.725, 3.615, -14.58], [5.908, 5.656, -14.463], [5.906, 9.736, -14.465], [5.891, 1.532, -14.482], [2.839, 1.538, -13.03], [2.868, 9.769, -12.956], [2.869, 5.625, -12.951], [4.775, 7.699, -12.617], [4.768, 3.7, -12.564], [4.77, 11.689, -12.564], [0.887, 7.697, -12.476], [0.916, 11.786, -12.342], [0.914, 3.61, -12.34], [5.187, 1.541, -10.756], [1.947, 1.542, -10.386], [4.214, 7.701, -10.35], [1.837, 7.702, -10.317], [1.842, 4.591, -10.289], [1.842, 10.81, -10.286], [4.261, 10.837, -10.289], [4.261, 4.564, -10.292], [4.588, 9.238, -9.324], [4.588, 6.162, -9.325], [1.512, 6.15, -9.288], [1.512, 9.251, -9.286], [1.573, 3.044, -9.249], [1.57, 0.043, -9.249], [4.623, 3.123, -9.208], [4.622, 12.277, -9.206], [6.128, 9.241, -8.224], [6.128, 6.159, -8.225], [0.002, 3.095, -8.174], [0.001, 12.306, -8.172], [3.064, 9.255, -8.158], [3.064, 6.146, -8.159], [3.124, 3.059, -8.141], [3.122, 0.027, -8.14], [6.138, 7.699, -7.126], [3.065, 7.7, -7.095], [0.006, 10.76, -7.094], [0.007, 4.64, -7.095], [0.009, 1.543, -7.082], [3.072, 4.621, -7.068], [3.071, 10.779, -7.066], [3.093, 1.543, -7.045], [1.52, 7.698, -6.002], [4.614, 7.698, -6.0], [4.623, 4.623, -5.991], [4.623, 10.774, -5.99], [1.535, 10.769, -5.985], [1.535, 4.628, -5.986], [1.542, 1.542, -5.983], [4.634, 1.542, -5.977], [1.536, -0.002, -4.9], [1.537, 3.085, -4.9], [1.535, 6.166, -4.903], [1.535, 9.23, -4.903], [4.622, -0.003, -4.898], [4.623, 3.085, -4.898], [4.618, 6.163, -4.906], [4.618, 9.233, -4.906], [3.079, 9.236, -3.81], [3.079, 0.0, -3.81], [3.079, 3.079, -3.81], [3.079, 6.157, -3.81], [6.157, 9.236, -3.81], [6.157, 0.0, -3.81], [6.157, 3.079, -3.81], [0.0, 6.157, -3.81], [3.079, 10.775, -2.721], [3.079, 1.539, -2.721], [3.079, 4.618, -2.721], [3.079, 7.696, -2.721], [6.157, 10.775, -2.721], [6.157, 1.539, -2.721], [6.157, 4.618, -2.721], [0.0, 7.696, -2.721], [4.618, 7.696, -1.633], [4.618, 10.775, -1.633], [4.618, 1.539, -1.633], [4.618, 4.618, -1.633], [1.539, 7.696, -1.633], [1.539, 10.775, -1.633], [1.539, 1.539, -1.633], [1.539, 4.618, -1.633], [4.618, 9.236, -0.544], [4.618, 0.0, -0.544], [4.618, 3.079, -0.544], [4.618, 6.157, -0.544], [1.539, 9.236, -0.544], [1.539, 0.0, -0.544], [1.539, 3.079, -0.544], [1.539, 6.157, -0.544], [0.0, 6.157, 0.544], [0.0, 9.236, 0.544], [0.0, 0.0, 0.544], [0.0, 3.079, 0.544], [3.079, 6.157, 0.544], [3.079, 9.236, 0.544], [3.079, 0.0, 0.544], [3.079, 3.079, 0.544], [0.0, 7.696, 1.633], [0.0, 10.775, 1.633], [0.0, 1.539, 1.633], [0.0, 4.618, 1.633], [3.079, 7.696, 1.633], [3.079, 10.775, 1.633], [3.079, 1.539, 1.633], [3.079, 4.618, 1.633], [1.539, 4.618, 2.721], [1.539, 7.696, 2.721], [1.539, 10.775, 2.721], [1.539, 1.539, 2.721], [4.618, 4.618, 2.721], [4.618, 7.696, 2.721], [4.618, 10.775, 2.721], [4.618, 1.539, 2.721], [1.539, 6.157, 3.81], [1.539, 9.236, 3.81], [1.539, 0.0, 3.81], [1.539, 3.079, 3.81], [4.618, 6.157, 3.81], [4.618, 9.236, 3.81], [4.618, 0.0, 3.81], [4.618, 3.079, 3.81], [3.079, 3.062, 4.896], [3.079, 6.155, 4.892], [3.079, 9.247, 4.896], [3.079, -0.001, 4.902], [6.158, 3.062, 4.894], [6.157, 6.155, 4.89], [6.158, 9.248, 4.894], [0.0, -0.001, 4.902], [6.157, 4.6, 5.969], [6.157, 7.709, 5.969], [3.078, 4.601, 5.975], [3.078, 7.708, 5.975], [3.079, 1.525, 6.013], [3.079, 10.785, 6.011], [0.001, 1.525, 6.012], [0.001, 10.785, 6.011], [4.622, 4.593, 7.042], [4.622, 7.714, 7.042], [1.536, 4.593, 7.043], [1.536, 7.713, 7.043], [4.619, 1.521, 7.104], [4.619, 10.785, 7.103], [1.54, 10.784, 7.104], [1.541, 1.522, 7.106], [4.624, 6.153, 8.082], [1.53, 6.153, 8.085], [4.621, 9.238, 8.179], [4.621, 3.068, 8.179], [1.538, 9.237, 8.181], [1.538, 3.069, 8.181], [4.621, -0.005, 8.254], [1.541, 12.309, 8.254], [3.079, 6.151, 9.118], [6.154, 6.151, 9.146], [3.081, 9.209, 9.26], [6.158, 3.074, 9.264], [6.158, 9.229, 9.265], [3.081, 3.092, 9.26], [0.004, 12.309, 9.357], [3.081, 12.309, 9.354], [3.077, 7.628, 10.256], [3.077, 4.674, 10.257], [6.155, 7.667, 10.286], [6.156, 4.636, 10.286], [3.08, 10.709, 10.424], [0.005, 1.57, 10.446], [3.08, 1.594, 10.426], [0.005, 10.733, 10.446], [1.542, 7.346, 11.287], [1.542, 4.953, 11.29], [4.612, 7.341, 11.289], [4.614, 4.957, 11.291], [1.556, 10.619, 11.531], [1.554, 1.684, 11.533], [4.611, 1.671, 11.529], [4.61, 10.63, 11.528], [1.813, 8.682, 13.162], [1.811, 3.619, 13.168], [1.847, 12.307, 13.179], [4.215, 8.694, 13.137], [4.234, 12.304, 13.172], [4.219, 3.607, 13.14], [6.084, 6.129, 13.87], [6.127, 10.418, 14.193], [6.126, 1.869, 14.191], [2.896, 2.044, 15.6], [2.897, 10.227, 15.599], [2.892, 6.135, 15.598], [4.868, 8.17, 15.498], [4.866, 4.105, 15.505], [4.832, 12.297, 15.724], [1.018, 8.174, 16.03], [1.019, 4.101, 16.035], [1.025, 12.296, 16.248], [5.743, 2.069, 17.559], [5.772, 6.136, 17.51], [5.744, 10.201, 17.558], [3.351, 12.292, 17.591], [3.416, 4.093, 17.528], [3.417, 8.178, 17.526], [1.028, 12.293, 18.898], [1.068, 4.098, 18.838], [1.066, 8.173, 18.842], [4.866, 12.293, 19.457], [4.895, 4.1, 19.425], [4.893, 8.176, 19.427], [2.882, 2.044, 19.529], [2.891, 6.136, 19.509], [2.881, 10.227, 19.53], [5.974, 2.032, 21.164], [5.971, 6.136, 21.166], [5.971, 10.242, 21.174], [1.798, 12.294, 21.264], [1.792, 4.089, 21.234], [1.79, 8.185, 21.236], [4.124, 12.293, 21.763], [4.116, 4.084, 21.738], [4.118, 8.191, 21.744], [2.712, 2.03, 23.131], [2.71, 6.142, 23.123], [2.697, 10.239, 23.134], [0.295, 12.299, 23.155], [0.32, 4.083, 23.146], [0.299, 8.181, 23.145]]}, "structure_relaxed_in_r2scan": {"lattice_angstrom": [[6.157, 0.0, 0.0], [0.0, 12.314, 0.0], [0.044, -3.62, 39.597]], "species": ["Si", "Si", "Si", "Si", "Si", "Si", "Lu", "Lu", "Lu", "Lu", "Lu", "Lu", "Si", "Si", "Si", "Si", "Si", "Si", "Lu", "Si", "Si", "Si", "Si", "Si", "Si", "Si", "C", "C", "C", "C", "C", "C", "C", "C", "Si", "Si", "Si", "Si", "Si", "Si", "Si", "Si", "C", "C", "C", "C", "C", "C", "C", "C", "Si", "Si", "Si", "Si", "Si", "Si", "Si", "Si", "C", "C", "C", "C", "C", "C", "C", "C", "Si", "Si", "Si", "Si", "Si", "Si", "Si", "Si", "C", "C", "C", "C", "C", "C", "C", "C", "Si", "Si", "Si", "Si", "Si", "Si", "Si", "Si", "C", "C", "C", "C", "C", "C", "C", "C", "Si", "Si", "Si", "Si", "Si", "Si", "Si", "Si", "C", "C", "C", "C", "C", "C", "C", "C", "Si", "Si", "Si", "Si", "Si", "Si", "Si", "Si", "C", "C", "C", "C", "C", "C", "C", "C", "Si", "Si", "Si", "Si", "Si", "Si", "Si", "Si", "C", "C", "C", "C", "C", "C", "C", "C", "Si", "Si", "Si", "Si", "Si", "Si", "Si", "Si", "C", "C", "C", "C", "C", "C", "C", "C", "Si", "Si", "Si", "Si", "Si", "Si", "Si", "Si", "C", "C", "C", "C", "C", "C", "C", "C", "Si", "Si", "Si", "Si", "Si", "Si", "Si", "Si", "Si", "Si", "Si", "Si", "Si", "Si", "Lu", "Lu", "Lu", "Lu", "Lu", "Lu", "Si", "Si", "Si", "Si", "Si", "Si", "Lu", "Lu", "Lu", "Si", "Si", "Si", "Si", "Si", "Si", "Si", "Si", "Si", "Lu", "Lu", "Lu", "Lu", "Lu", "Lu", "Si", "Si", "Si", "Si", "Si", "Si", "Lu", "Lu", "Lu", "Si", "Si", "Si"], "cartesian_positions_angstrom": [[4.11, 7.706, -15.124], [4.046, 11.784, -15.05], [4.05, 3.628, -15.044], [1.812, 7.706, -14.62], [1.733, 11.798, -14.615], [1.739, 3.611, -14.607], [5.93, 5.664, -14.438], [5.932, 9.751, -14.442], [5.885, 1.546, -14.528], [2.789, 1.542, -13.003], [2.87, 9.794, -12.97], [2.866, 5.623, -12.954], [4.764, 7.706, -12.655], [4.768, 3.693, -12.6], [4.776, 11.707, -12.604], [0.873, 7.71, -12.483], [0.905, 11.73, -12.398], [0.902, 3.664, -12.399], [5.217, 1.537, -10.73], [1.999, 1.537, -10.369], [4.24, 7.694, -10.351], [1.829, 7.693, -10.303], [1.816, 4.582, -10.3], [1.815, 10.808, -10.302], [4.276, 10.835, -10.319], [4.274, 4.555, -10.316], [4.592, 9.238, -9.329], [4.594, 6.152, -9.328], [1.518, 6.144, -9.275], [1.518, 9.245, -9.278], [1.572, 3.048, -9.244], [1.573, 0.028, -9.243], [4.611, 3.129, -9.204], [4.61, 12.262, -9.204], [6.13, 9.238, -8.221], [6.131, 6.152, -8.219], [-0.004, 3.093, -8.18], [-0.004, 12.297, -8.181], [3.068, 9.254, -8.156], [3.068, 6.137, -8.155], [3.113, 3.056, -8.136], [3.113, 0.021, -8.136], [6.139, 7.696, -7.122], [3.074, 7.696, -7.092], [0.006, 10.756, -7.091], [0.006, 4.635, -7.09], [0.002, 1.538, -7.088], [3.073, 4.617, -7.06], [3.073, 10.774, -7.06], [3.086, 1.539, -7.037], [1.522, 7.696, -6.004], [4.618, 7.696, -5.998], [4.624, 4.621, -5.99], [4.624, 10.771, -5.991], [1.533, 10.765, -5.986], [1.533, 4.626, -5.986], [1.535, 1.539, -5.985], [4.631, 1.539, -5.981], [1.535, -0.005, -4.898], [1.535, 3.083, -4.898], [1.536, 6.164, -4.9], [1.536, 9.227, -4.9], [4.623, -0.005, -4.897], [4.623, 3.083, -4.896], [4.62, 6.161, -4.902], [4.62, 9.231, -4.902], [3.079, 9.236, -3.81], [3.079, 0.0, -3.81], [3.079, 3.079, -3.81], [3.079, 6.157, -3.81], [6.157, 9.236, -3.81], [6.157, 0.0, -3.81], [6.157, 3.079, -3.81], [0.0, 6.157, -3.81], [3.079, 10.775, -2.721], [3.079, 1.539, -2.721], [3.079, 4.618, -2.721], [3.079, 7.696, -2.721], [6.157, 10.775, -2.721], [6.157, 1.539, -2.721], [6.157, 4.618, -2.721], [0.0, 7.696, -2.721], [4.618, 7.696, -1.633], [4.618, 10.775, -1.633], [4.618, 1.539, -1.633], [4.618, 4.618, -1.633], [1.539, 7.696, -1.633], [1.539, 10.775, -1.633], [1.539, 1.539, -1.633], [1.539, 4.618, -1.633], [4.618, 9.236, -0.544], [4.618, 0.0, -0.544], [4.618, 3.079, -0.544], [4.618, 6.157, -0.544], [1.539, 9.236, -0.544], [1.539, 0.0, -0.544], [1.539, 3.079, -0.544], [1.539, 6.157, -0.544], [0.0, 6.157, 0.544], [0.0, 9.236, 0.544], [0.0, 0.0, 0.544], [0.0, 3.079, 0.544], [3.079, 6.157, 0.544], [3.079, 9.236, 0.544], [3.079, 0.0, 0.544], [3.079, 3.079, 0.544], [0.0, 7.696, 1.633], [0.0, 10.775, 1.633], [0.0, 1.539, 1.633], [0.0, 4.618, 1.633], [3.079, 7.696, 1.633], [3.079, 10.775, 1.633], [3.079, 1.539, 1.633], [3.079, 4.618, 1.633], [1.539, 4.618, 2.721], [1.539, 7.696, 2.721], [1.539, 10.775, 2.721], [1.539, 1.539, 2.721], [4.618, 4.618, 2.721], [4.618, 7.696, 2.721], [4.618, 10.775, 2.721], [4.618, 1.539, 2.721], [1.539, 6.157, 3.81], [1.539, 9.236, 3.81], [1.539, 0.0, 3.81], [1.539, 3.079, 3.81], [4.618, 6.157, 3.81], [4.618, 9.236, 3.81], [4.618, 0.0, 3.81], [4.618, 3.079, 3.81], [3.079, 3.067, 4.897], [3.078, 6.158, 4.894], [3.079, 9.247, 4.898], [3.079, -0.0, 4.904], [6.157, 3.064, 4.898], [6.157, 6.157, 4.894], [6.157, 9.25, 4.898], [0.0, -0.0, 4.907], [6.157, 4.603, 5.973], [6.157, 7.711, 5.974], [3.078, 4.606, 5.976], [3.078, 7.708, 5.978], [3.08, 1.53, 6.006], [3.08, 10.783, 6.006], [0.002, 1.529, 6.013], [0.002, 10.784, 6.014], [4.62, 4.597, 7.052], [4.62, 7.717, 7.053], [1.537, 4.597, 7.052], [1.537, 7.717, 7.053], [4.616, 1.526, 7.108], [4.616, 10.787, 7.109], [1.546, 10.786, 7.109], [1.546, 1.527, 7.109], [4.621, 6.157, 8.094], [1.53, 6.156, 8.095], [4.616, 9.239, 8.184], [4.616, 3.075, 8.181], [1.544, 9.238, 8.184], [1.544, 3.076, 8.182], [4.615, -0.001, 8.24], [1.554, 12.314, 8.239], [3.076, 6.156, 9.137], [6.152, 6.156, 9.163], [3.08, 9.219, 9.283], [6.158, 3.073, 9.266], [6.158, 9.24, 9.27], [3.081, 3.094, 9.282], [0.008, 12.313, 9.333], [3.085, 12.315, 9.368], [3.074, 7.632, 10.275], [3.076, 4.679, 10.275], [6.153, 7.679, 10.289], [6.152, 4.633, 10.287], [3.086, 10.719, 10.444], [0.01, 1.56, 10.404], [3.086, 1.596, 10.446], [0.01, 10.754, 10.411], [1.529, 7.356, 11.327], [1.529, 4.952, 11.325], [4.617, 7.364, 11.324], [4.619, 4.946, 11.325], [1.536, 10.642, 11.546], [1.532, 1.673, 11.543], [4.645, 1.674, 11.539], [4.64, 10.636, 11.541], [1.819, 8.679, 13.212], [1.811, 3.637, 13.218], [1.834, 12.316, 13.234], [4.201, 8.669, 13.204], [4.202, 12.313, 13.229], [4.193, 3.638, 13.21], [6.079, 6.14, 13.931], [6.089, 10.417, 14.153], [6.085, 1.882, 14.15], [2.872, 2.07, 15.603], [2.874, 10.199, 15.621], [2.872, 6.136, 15.676], [4.848, 8.151, 15.53], [4.851, 4.126, 15.533], [4.79, 12.294, 15.656], [0.98, 8.161, 16.052], [0.983, 4.114, 16.065], [0.984, 12.294, 16.183], [5.714, 2.069, 17.538], [5.731, 6.138, 17.545], [5.714, 10.2, 17.544], [3.36, 12.294, 17.588], [3.467, 4.104, 17.57], [3.461, 8.164, 17.567], [1.03, 12.301, 18.897], [1.096, 4.093, 18.813], [1.081, 8.173, 18.851], [4.872, 12.298, 19.45], [4.927, 4.088, 19.444], [4.912, 8.177, 19.448], [2.908, 2.045, 19.542], [2.918, 6.134, 19.567], [2.915, 10.227, 19.547], [5.98, 2.026, 21.136], [5.984, 6.135, 21.147], [5.981, 10.245, 21.136], [1.794, 12.297, 21.226], [1.78, 4.078, 21.208], [1.78, 8.19, 21.21], [4.114, 12.29, 21.755], [4.099, 4.079, 21.73], [4.104, 8.196, 21.732], [2.668, 2.033, 23.126], [2.664, 6.138, 23.113], [2.666, 10.24, 23.094], [0.325, 12.3, 23.119], [0.368, 4.078, 23.131], [0.312, 8.192, 23.108]]}}], "notes_on_the_results": {"notes": ["at electron barriers under 0.02 eV the Fermi level is inside r²SCAN's own conduction band, whose electrons may hold the barrier up", "the search could add or remove atoms at the chemical potentials given, as if from a reservoir, and the interface energy includes what that gained; had the two crystals been their only source, with pure elements left over, the same cells would give 2.50 J/m², or less if those elements reacted in turn"]}, "run_times": ["structure search with the learned potential PET-MAD (234 atoms): 1,245 s on 16 vCPUs (AMD EPYC).", "r²SCAN relaxation in our DFT code (234 atoms): 625 s on 16 vCPUs (AMD EPYC).", "r²SCAN single point in our DFT code (234 atoms): 701 s on 16 vCPUs (AMD EPYC)."]}